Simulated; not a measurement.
{"formula": "LaIr2B2C", "space_group": "I4/mmm", "property": "Bader charges", "method": {"name": "r²SCAN, with Bader's analysis of the density", "program": "our DFT code", "known_error": "In our tests on over 100 crystals, our DFT code's and VASP's mean charges of an element differed by 0.01 e in the median, and by about 0.3 e at most, in perchlorates, where our DFT code's match a calculation with all the electrons."}, "notes": ["A Bader charge is not an oxidation state: in a salt it's usually smaller, and in an alloy it also counts how the atoms share the space.", "Our own script averages the atoms' charges, and gives any maximum of the density on a bond between two like atoms of a non-metal or metalloid to those atoms.", "Electrons between the atoms, as in an electride, count as an atom's unless the density has a maximum there.", "The values leave out spin–orbit coupling."], "values": {"mean_charges_e": {"La": 1.74, "Ir": -0.59, "B": 0.85, "C": -2.25}, "mean_basin_volumes_Å3": {"La": 18.4, "Ir": 17.9, "B": 5.1, "C": 14.3}}, "structure": {"cell": {"a": 3.875, "c": 10.494}, "sites": [["La", "2a", 0, 0, 0], ["Ir", "4d", 0, 0.5, 0.25], ["B", "4e", 0, 0, 0.3554], ["C", "2b", 0, 0, 0.5]], "relaxed_in": "r²SCAN", "starting_structure": "a calculated one from the Materials Project"}, "ground_state": {"method": "r²SCAN", "program": "our DFT code", "energy_above_hull_meV_per_atom": 68, "magnetic_order": "none"}, "run_times": {"this_property": ["Our DFT code, r²SCAN single point with Bader charges (6 atoms, 1,125 k-points): 14 s on 4 vCPUs (AMD EPYC)."]}}